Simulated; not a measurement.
{"formula": "Mn2ScO5", "space_group": "Pbam", "property": "band gap", "method": {"name": "HSE06, without phonons or spin–orbit coupling", "program": "dft", "known_error": "In our tests on 44 magnetic insulators of 3d metals, HSE06 missed the measured gap, mostly an edge of absorption, by 0.7 eV on average, and was usually too wide."}, "notes": ["Excitations within a partly filled d shell can absorb light far below this gap.", "Coordinates of k are in the reciprocal axes of the conventional cell.", "The remaining notes are on the crystal's structure and ground state.", "r²SCAN+U can choose the wrong magnetic order, or give one to a crystal that really has none."], "caution": "The crystal's structure or ground state is in some doubt; see the notes after the results.", "values": {"band_gap_eV": 3.05, "gap_type": "indirect", "valence_top_at": "Γ", "conduction_bottom_at": "zone-boundary point k = (0, 0, 0.5)", "least_direct_gap_eV": 3.14, "least_direct_gap_at": "zone-boundary point k = (0, 0, 0.5)", "sizes_of_the_largest_moments_within_atomic_spheres_μB": {"Mn": 3.28}}, "structure": {"cell": {"a": 7.17, "b": 8.123, "c": 5.606}, "sites": [["Mn", "4e", 0, 0, 0.2471], ["Mn", "4g", 0.0916, 0.3443, 0], ["Sc", "4h", 0.1459, 0.6604, 0.5], ["O", "4f", 0, 0.5, 0.2385], ["O", "4g", 0.1381, 0.9094, 0], ["O", "4h", 0.1585, 0.9273, 0.5], ["O", "8i", 0.1332, 0.1987, 0.2601]], "relaxed_in": "r²SCAN+U (U = 1.7 eV on Mn)", "starting_structure": "a calculated one from the Materials Project"}, "ground_state": {"method": "r²SCAN+U", "program": "dft", "energy_above_hull_meV_per_atom": 8, "band_gap_eV": 1.61, "magnetic_order": "antiferromagnetic"}, "notes_on_the_results": {"notes": ["The remaining notes are on the crystal's structure and ground state.", "Learned potentials relaxed some other structures of this formula and put them higher, and DFT didn't calculate them, so one may still be lower."]}, "run_times": {"this_property": ["HSE06 single point with band energies (32 atoms, 36 k-points, bands at 6 k-points, spin-polarised): 95 s on 16 vCPUs (AMD EPYC)."]}}